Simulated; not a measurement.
{"formula": "PdPt2Ag4", "space_group": "R-3m", "property": "Bader charges", "method": {"name": "r²SCAN, with Bader's analysis of the density", "program": "our DFT code", "known_error": "In our tests on over 100 crystals, our DFT code's and VASP's mean charges of an element differed by 0.01 e in the median, and by about 0.3 e at most, in perchlorates, where our DFT code's match a calculation with all the electrons."}, "notes": ["A Bader charge is not an oxidation state: in a salt it's usually smaller, and in an alloy it also counts how the atoms share the space.", "Our own script averages the atoms' charges, and gives any maximum of the density on a bond between two like atoms of a non-metal or metalloid to those atoms.", "Electrons between the atoms, as in an electride, count as an atom's unless the density has a maximum there.", "The values leave out spin–orbit coupling."], "structure": {"cell": {"a": 2.78, "c": 51.975}, "sites": [["Pd", "3a", 0, 0, 0], ["Pt", "6c", 0, 0, 0.236], ["Ag", "6c", 0, 0, 0.1433], ["Ag", "6c", 0, 0, 0.2884]], "relaxed_in": "r²SCAN", "starting_structure": "a calculated one from the Alexandria database"}, "values": {"mean_charges_e": {"Pd": -0.12, "Pt": -0.22, "Ag": 0.14}, "mean_basin_volumes_Å3": {"Pd": 16.0, "Pt": 18.4, "Ag": 15.8}}, "ground_state": {"method": "r²SCAN", "program": "our DFT code", "energy_above_hull_meV_per_atom": 89, "magnetic_order": "none"}, "run_times": {"this_property": ["Our DFT code, r²SCAN single point with Bader charges (7 atoms, 784 k-points): 24 s on 4 vCPUs (Intel Xeon)."]}}